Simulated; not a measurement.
{"formula": "TiNbZn", "space_group": "Fmm2", "property": "magnetic ground state among collinear orders", "method": {"name": "r²SCAN", "program": "dft", "known_error": "On metals with no moment on V to Ni or in an f shell in our tests, it told rightly whether a magnet has a net moment or is an antiferromagnet in 4 of 7, gave moments to 7 of 18 that have no magnetic order, and made weak magnets' moments several times too large. Its competing phases and elements may have used any of our builds. Put on one zero, their energies agreed within 0.13 meV per atom in nine of ten, but about one magnetic run in fifty ended in another state."}, "notes": ["The moments are spins alone, and a site's is that within a sphere whose radius is about 0.4 of its atom's shortest bond.", "r²SCAN can give a metal moments that are too large, or that the real one lacks, and can choose the wrong order."], "caution": "Some of these results are doubtful; see the notes after them.", "values": {"magnetic_order": "antiferromagnetic", "kind_of_order_is_decided_in_this_method": false, "net_moment_μB_per_formula_unit": 0.0, "site_moments_μB": {"Ti": [0.61, -0.61], "Nb": [0.07, -0.07]}, "list_of_orders": [{"order": "the ground state's order (spins opposed in none of the Ti–Ti pairs at 2.75 Å and all at 6.79 Å)", "energy_meV_per_magnetic_atom": -1.7}, {"order": "spins opposed in none of the Ti–Ti pairs at 2.75 Å and half at 6.79 Å", "energy_meV_per_magnetic_atom": -0.5}, {"order": "parallel spins", "energy_meV_per_magnetic_atom": 0}, {"order": "spins opposed in 1/4 of the Ti–Ti pairs at 2.75 Å and 3/4 at 6.79 Å", "energy_meV_per_magnetic_atom": 10.9}]}, "structure": {"cell": {"a": 3.713, "b": 4.064, "c": 13.06}, "sites": [["Ti", "4a", 0, 0, 0], ["Nb", "4a", 0, 0, 0.3253], ["Zn", "4a", 0, 0, 0.6599]], "relaxed_in": "r²SCAN", "starting_structure": "a calculated one from the Alexandria database"}, "ground_state": {"method": "r²SCAN", "program": "dft", "energy_above_hull_meV_per_atom": 62}, "notes_on_the_results": {"notes": ["By their coarse meshes of k-points, the list's energies can be several meV off.", "The magnetic order is undecided, since the lowest states are too close to rank with confidence. One of them has a net moment of 0.6 μB per formula unit, and the values are for another. Spins are parallel out to 6.37 Å, and opposed in all of the Ti–Ti pairs at 6.79 Å and in all at 6.84 Å. The spins form alternating (001) layers, 6.5 Å apart.", "This is the lowest state found from 11 collinear starts. The list's distances and energies, per Ti, are from rougher runs with fewer k-points, on the structure relaxed from parallel spins. With the two compared states relaxed and with the full k-points, this state lies 2.5 meV per Ti below parallel spins. The list leaves out further states, from +28 up."]}}